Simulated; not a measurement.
{"series": "GaN with 2 X on cation sites and 2 Zr on cation sites, in a cell of 48 formula units, stress-free", "what_changes": "the element X", "about": "These values are gathered from the members' own records, and the series may have further members that aren't given here. A pair of members is compared in the methods that have both. The methods disagree on it if two put it in opposite orders, each by more than any stated margin, and it's otherwise too close to tell if one is within that margin. Signs are counted likewise. A percentage is null where the mean size is within the margin. Agreement between methods doesn't show that they're right.", "quantities": [{"quantity": "the rock salt phase's energy over the wurtzite phase's, in meV per formula unit", "methods_and_checks": ["DFT, from structures that the learned potential PET-MAD proposed. Each semilocal functional has its own relaxations, and any other method is a single point on those of r²SCAN+rVV10. Rock salt's cations are always quasi-random. The nearest checks against measurements follow, for r²SCAN+rVV10. The dopant's share past which rock salt is lower than wurtzite, against where it first appears in films: 33% off on 4 values (mark 25%). This missed our marks. It's 49% against 35 to 40% in AlScN, 37% against 58% in ZnMgO, and 19% against 30% in AlCrN."], "members": [{"member": "Mg", "r²SCAN+rVV10": 758.1, "r²SCAN": 813.2, "PBEsol": 725.7, "LDA": 739.5, "HSE06": 819.8}, {"member": "Ca", "r²SCAN+rVV10": 736.3, "r²SCAN": 791.6, "PBEsol": 701.8, "LDA": 713.7, "HSE06": 802.0}, {"member": "Zn", "r²SCAN+rVV10": 795.9, "r²SCAN": 851.4, "PBEsol": 765.1, "LDA": 781.7, "HSE06": 857.3}, {"member": "Be", "r²SCAN+rVV10": 804.4, "r²SCAN": 855.7, "PBEsol": 770.0, "LDA": 786.5, "HSE06": 860.4}, {"member": "Sr", "r²SCAN+rVV10": 762.2, "r²SCAN": 815.9, "PBEsol": 722.0, "LDA": 736.5, "HSE06": 826.5}], "agreement": {"margin": 2.0, "all methods": {"on_each_member's_sign": {"agree": 5, "disagree": 0}, "on_each_pair's_order": {"agree": 9, "disagree": 1}}, "r²SCAN against r²SCAN+rVV10": {"on_each_member's_sign": {"agree": 5, "disagree": 0}, "on_each_pair's_order": {"agree": 10, "disagree": 0}, "mean_difference": 54.2, "mean_absolute_difference_as_percent_of_the_mean_size": 7.0, "mean_absolute_difference_in_changes_between_members_as_percent_of_their_mean_size": 5.7}, "PBEsol against r²SCAN+rVV10": {"on_each_member's_sign": {"agree": 5, "disagree": 0}, "on_each_pair's_order": {"agree": 9, "disagree": 1}, "mean_difference": -34.5, "mean_absolute_difference_as_percent_of_the_mean_size": 4.5, "mean_absolute_difference_in_changes_between_members_as_percent_of_their_mean_size": 12.0}, "LDA against r²SCAN+rVV10": {"on_each_member's_sign": {"agree": 5, "disagree": 0}, "on_each_pair's_order": {"agree": 9, "disagree": 1}, "mean_difference": -19.8, "mean_absolute_difference_as_percent_of_the_mean_size": 2.6, "mean_absolute_difference_in_changes_between_members_as_percent_of_their_mean_size": 15.9}, "HSE06 against r²SCAN+rVV10": {"on_each_member's_sign": {"agree": 5, "disagree": 0}, "on_each_pair's_order": {"agree": 10, "disagree": 0}, "mean_difference": 61.8, "mean_absolute_difference_as_percent_of_the_mean_size": 8.0, "mean_absolute_difference_in_changes_between_members_as_percent_of_their_mean_size": 12.8}}}, {"quantity": "the wurtzite phase's gap, in eV", "methods_and_checks": ["DFT, from structures that the learned potential PET-MAD proposed. Each semilocal functional has its own relaxations, and any other method is a single point on those of r²SCAN+rVV10. The gap counts a defect's level. The nearest checks against measurements follow. The HSE06 gap, against AlScN, AlBN, AlYN and ZnMgO films: 12% off on 13 values (mark 10%); the changes are 39% off; 7 of 8 go the right way. This missed our marks."], "members": [{"member": "Mg", "r²SCAN+rVV10": 2.39, "r²SCAN": 2.38, "PBEsol": 1.91, "LDA": 2.13, "HSE06": 3.26}, {"member": "Ca", "r²SCAN+rVV10": 2.25, "r²SCAN": 2.25, "PBEsol": 1.79, "LDA": 2.01, "HSE06": 3.17}, {"member": "Zn", "r²SCAN+rVV10": 2.21, "r²SCAN": 2.21, "PBEsol": 1.76, "LDA": 1.98, "HSE06": 3.12}, {"member": "Be", "r²SCAN+rVV10": 2.44, "r²SCAN": 2.44, "PBEsol": 1.97, "LDA": 2.19, "HSE06": 3.31}, {"member": "Sr", "r²SCAN+rVV10": 1.98, "r²SCAN": 1.97, "PBEsol": 1.52, "LDA": 1.73, "HSE06": 2.91}], "agreement": {"margin": 0.03, "all methods": {"on_each_member's_sign": {"agree": 5, "disagree": 0}, "on_each_pair's_order": {"agree": 9, "disagree": 0, "too_close_to_tell": 1}}, "r²SCAN against r²SCAN+rVV10": {"on_each_member's_sign": {"agree": 5, "disagree": 0}, "on_each_pair's_order": {"agree": 10, "disagree": 0}, "mean_difference": -0.004, "mean_absolute_difference_as_percent_of_the_mean_size": 0.2, "mean_absolute_difference_in_changes_between_members_as_percent_of_their_mean_size": 2.7}, "PBEsol against r²SCAN+rVV10": {"on_each_member's_sign": {"agree": 5, "disagree": 0}, "on_each_pair's_order": {"agree": 9, "disagree": 0, "too_close_to_tell": 1}, "mean_difference": -0.464, "mean_absolute_difference_as_percent_of_the_mean_size": 20.6, "mean_absolute_difference_in_changes_between_members_as_percent_of_their_mean_size": 6.4}, "LDA against r²SCAN+rVV10": {"on_each_member's_sign": {"agree": 5, "disagree": 0}, "on_each_pair's_order": {"agree": 9, "disagree": 0, "too_close_to_tell": 1}, "mean_difference": -0.246, "mean_absolute_difference_as_percent_of_the_mean_size": 10.9, "mean_absolute_difference_in_changes_between_members_as_percent_of_their_mean_size": 6.4}, "HSE06 against r²SCAN+rVV10": {"on_each_member's_sign": {"agree": 5, "disagree": 0}, "on_each_pair's_order": {"agree": 10, "disagree": 0}, "mean_difference": 0.9, "mean_absolute_difference_as_percent_of_the_mean_size": 39.9, "mean_absolute_difference_in_changes_between_members_as_percent_of_their_mean_size": 15.5}}}, {"quantity": "the barrier to uniform reversal by the layered hexagonal structure, in meV per formula unit", "methods_and_checks": ["DFT, from structures that the learned potential PET-MAD proposed. Each semilocal functional has its own relaxations, and any other method is a single point on those of r²SCAN+rVV10. A barrier is its top over the starting state, so it leaves out the larger climb from any lower structure on the way. Barriers have no measured values. The nearest checks against measurements follow, for r²SCAN+rVV10. The steepest slope of a uniform reversal's energy against its polarisation, in stress-free cells, against alloy films' coercive fields: 4.0 times as large on 9 values (mark 50%). This missed our marks. In clamped AlScN it's 6 times. Films switch by nuclei and moving walls. That slope's relative changes, against those of coercive fields: the changes are 39% off; 12 of 14 go the right way. This met our marks."], "members": [{"member": "Mg", "r²SCAN+rVV10": 414.7, "r²SCAN": 421.2, "PBEsol": 393.5, "LDA": 408.3, "HSE06": 415.7}, {"member": "Ca", "r²SCAN+rVV10": 410.1, "r²SCAN": 417.1, "PBEsol": 387.3, "LDA": 400.9, "HSE06": 413.0}, {"member": "Zn", "r²SCAN+rVV10": 427.0, "r²SCAN": 432.9, "PBEsol": 405.5, "LDA": 421.5, "HSE06": 426.9}, {"member": "Be", "r²SCAN+rVV10": 429.2, "r²SCAN": 433.7, "PBEsol": 407.4, "LDA": 423.6, "HSE06": 427.7}, {"member": "Sr", "r²SCAN+rVV10": 428.3, "r²SCAN": 434.2, "PBEsol": 403.0, "LDA": 418.4, "HSE06": 429.9}], "agreement": {"margin": 2.0, "all methods": {"on_each_member's_sign": {"agree": 5, "disagree": 0}, "on_each_pair's_order": {"agree": 7, "disagree": 2, "too_close_to_tell": 1}}, "r²SCAN against r²SCAN+rVV10": {"on_each_member's_sign": {"agree": 5, "disagree": 0}, "on_each_pair's_order": {"agree": 7, "disagree": 0, "too_close_to_tell": 3}, "mean_difference": 5.96, "mean_absolute_difference_as_percent_of_the_mean_size": 1.4, "mean_absolute_difference_in_changes_between_members_as_percent_of_their_mean_size": 10.8}, "PBEsol against r²SCAN+rVV10": {"on_each_member's_sign": {"agree": 5, "disagree": 0}, "on_each_pair's_order": {"agree": 7, "disagree": 0, "too_close_to_tell": 3}, "mean_difference": -22.5, "mean_absolute_difference_as_percent_of_the_mean_size": 5.3, "mean_absolute_difference_in_changes_between_members_as_percent_of_their_mean_size": 18.3}, "LDA against r²SCAN+rVV10": {"on_each_member's_sign": {"agree": 5, "disagree": 0}, "on_each_pair's_order": {"agree": 8, "disagree": 0, "too_close_to_tell": 2}, "mean_difference": -7.32, "mean_absolute_difference_as_percent_of_the_mean_size": 1.7, "mean_absolute_difference_in_changes_between_members_as_percent_of_their_mean_size": 23.9}, "HSE06 against r²SCAN+rVV10": {"on_each_member's_sign": {"agree": 5, "disagree": 0}, "on_each_pair's_order": {"agree": 7, "disagree": 0, "too_close_to_tell": 3}, "mean_difference": 0.78, "mean_absolute_difference_as_percent_of_the_mean_size": 0.3, "mean_absolute_difference_in_changes_between_members_as_percent_of_their_mean_size": 20.3}}}, {"quantity": "the barrier on the lowest free path found, in meV per formula unit", "methods_and_checks": ["DFT, from structures that the learned potential PET-MAD proposed. Each semilocal functional has its own relaxations, and any other method is a single point on those of r²SCAN+rVV10. A barrier is its top over the starting state, so it leaves out the larger climb from any lower structure on the way. On a free path the rows of atoms needn't reverse in step, so its barrier depends on the cell's size. The main method is r²SCAN+rVV10. The other methods have only the saddle that is highest in the main one. Barriers have no measured values. The nearest checks against measurements follow, for r²SCAN+rVV10. The steepest slope of a uniform reversal's energy against its polarisation, in stress-free cells, against alloy films' coercive fields: 4.0 times as large on 9 values (mark 50%). This missed our marks. In clamped AlScN it's 6 times. Films switch by nuclei and moving walls. That slope's relative changes, against those of coercive fields: the changes are 39% off; 12 of 14 go the right way. This met our marks."], "members": [{"member": "Mg", "r²SCAN+rVV10": 114.1, "r²SCAN": 107.9, "PBEsol": 107.0, "LDA": 114.4, "HSE06": 104.4}, {"member": "Ca", "r²SCAN+rVV10": 107.2, "r²SCAN": 101.4, "PBEsol": 100.9, "LDA": 107.7, "HSE06": 98.5}, {"member": "Zn", "r²SCAN+rVV10": 116.3, "r²SCAN": 109.8, "PBEsol": 109.1, "LDA": 116.9, "HSE06": 106.0}, {"member": "Be", "r²SCAN+rVV10": 113.4, "r²SCAN": 107.4, "PBEsol": 106.6, "LDA": 113.7, "HSE06": 103.8}, {"member": "Sr", "r²SCAN+rVV10": 103.0, "r²SCAN": 97.6, "PBEsol": 97.1, "LDA": 103.5, "HSE06": 95.5}], "agreement": {"margin": 2.0, "all methods": {"on_each_member's_sign": {"agree": 5, "disagree": 0}, "on_each_pair's_order": {"agree": 8, "disagree": 0, "too_close_to_tell": 2}}, "r²SCAN against r²SCAN+rVV10": {"on_each_member's_sign": {"agree": 5, "disagree": 0}, "on_each_pair's_order": {"agree": 8, "disagree": 0, "too_close_to_tell": 2}, "mean_difference": -5.98, "mean_absolute_difference_as_percent_of_the_mean_size": 5.4, "mean_absolute_difference_in_changes_between_members_as_percent_of_their_mean_size": 7.8}, "PBEsol against r²SCAN+rVV10": {"on_each_member's_sign": {"agree": 5, "disagree": 0}, "on_each_pair's_order": {"agree": 9, "disagree": 0, "too_close_to_tell": 1}, "mean_difference": -6.66, "mean_absolute_difference_as_percent_of_the_mean_size": 6.0, "mean_absolute_difference_in_changes_between_members_as_percent_of_their_mean_size": 10.1}, "LDA against r²SCAN+rVV10": {"on_each_member's_sign": {"agree": 5, "disagree": 0}, "on_each_pair's_order": {"agree": 9, "disagree": 0, "too_close_to_tell": 1}, "mean_difference": 0.44, "mean_absolute_difference_as_percent_of_the_mean_size": 0.4, "mean_absolute_difference_in_changes_between_members_as_percent_of_their_mean_size": 2.4}, "HSE06 against r²SCAN+rVV10": {"on_each_member's_sign": {"agree": 5, "disagree": 0}, "on_each_pair's_order": {"agree": 8, "disagree": 0, "too_close_to_tell": 2}, "mean_difference": -9.16, "mean_absolute_difference_as_percent_of_the_mean_size": 8.3, "mean_absolute_difference_in_changes_between_members_as_percent_of_their_mean_size": 19.7}}}, {"quantity": "the polarisation that reverses by the layered hexagonal structure, in μC/cm²", "methods_and_checks": ["DFT, from structures that the learned potential PET-MAD proposed. Each semilocal functional has its own relaxations, and any other method is a single point on those of r²SCAN+rVV10. The nearest checks against measurements follow, for r²SCAN+rVV10. The polarisation, against the remanent one of AlScN, AlBN, AlYN, AlGdN, GaScN and ZnMgO films: 7% off on 15 values (mark 10%); the changes are 37% off; 6 of 6 go the right way. This met our marks."], "members": [{"member": "Mg", "r²SCAN+rVV10": 130.8, "r²SCAN": 130.2, "PBEsol": 130.5, "LDA": 133.1}, {"member": "Ca", "r²SCAN+rVV10": 129.1, "r²SCAN": 128.5, "PBEsol": 128.8, "LDA": 131.4}, {"member": "Zn", "r²SCAN+rVV10": 131.4, "r²SCAN": 130.8, "PBEsol": 131.2, "LDA": 133.8}, {"member": "Be", "r²SCAN+rVV10": 132.8, "r²SCAN": 132.2, "PBEsol": 132.5, "LDA": 135.2}, {"member": "Sr", "r²SCAN+rVV10": 128.6, "r²SCAN": 128.0, "PBEsol": 128.3, "LDA": 130.9}], "agreement": {"margin": 0.3, "all methods": {"on_each_member's_sign": {"agree": 5, "disagree": 0}, "on_each_pair's_order": {"agree": 10, "disagree": 0}}, "r²SCAN against r²SCAN+rVV10": {"on_each_member's_sign": {"agree": 5, "disagree": 0}, "on_each_pair's_order": {"agree": 10, "disagree": 0}, "mean_difference": -0.6, "mean_absolute_difference_as_percent_of_the_mean_size": 0.5, "mean_absolute_difference_in_changes_between_members_as_percent_of_their_mean_size": 0.0}, "PBEsol against r²SCAN+rVV10": {"on_each_member's_sign": {"agree": 5, "disagree": 0}, "on_each_pair's_order": {"agree": 10, "disagree": 0}, "mean_difference": -0.28, "mean_absolute_difference_as_percent_of_the_mean_size": 0.2, "mean_absolute_difference_in_changes_between_members_as_percent_of_their_mean_size": 1.9}, "LDA against r²SCAN+rVV10": {"on_each_member's_sign": {"agree": 5, "disagree": 0}, "on_each_pair's_order": {"agree": 10, "disagree": 0}, "mean_difference": 2.34, "mean_absolute_difference_as_percent_of_the_mean_size": 1.8, "mean_absolute_difference_in_changes_between_members_as_percent_of_their_mean_size": 2.8}}}]}